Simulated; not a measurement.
{"formula": "K2NaMnO4", "space_group": "Fddd", "property": "relaxed structure and formation energy", "method": {"name": "r²SCAN+U (U = 1.7 eV on Mn)", "program": "dft", "known_error": "On oxides and halides with a U in our tests, it missed measured formation enthalpies by 0.03 eV per atom and volumes by 1% on average. Its competing phases and elements may have used one too. Put on one zero, their energies agreed within 0.13 meV per atom in nine of ten, but about one magnetic run in fifty ended in another state."}, "notes": ["A learned potential took the relaxation's first steps, and DFT finished it. No distortion of lower symmetry was looked for, except any that an order of spins or orbitals brings, so the crystal may be unstable against one.", "The hull is built from a list of measured and predicted phases of these elements, in the same method. Most of those were relaxed by a learned potential and then loosely by DFT, which in a few left the potential's cell as it was.", "The energies of the metals with a U, and of O₂, F₂ and Cl₂, each have a shift that is fitted to measured formation enthalpies.", "A label such as K1 counts that element's sites, in the structure's order.", "The formation energy is relative to bcc K, bcc Na, Mn's fitted energy and O₂'s fitted energy.", "Our list of phases has no other structure of this formula, so none was compared.", "In our tests on oxides, the gap in r²SCAN with a U missed measured ones by 0.5 eV on average, and was about as often too wide as too narrow.", "r²SCAN+U can choose the wrong magnetic order, or give one to a crystal that really has none."], "caution": "Some of these results are doubtful; see the notes after them.", "structure": {"origin_choice": 2, "cell": {"a": 10.355, "b": 11.293, "c": 17.022}, "sites": [["K", "16e", 0.3052, 0.125, 0.125], ["K", "16g", 0.125, 0.125, 0.5148], ["Na", "16g", 0.125, 0.125, 0.283], ["Mn", "16f", 0.125, 0.3819, 0.125], ["O", "32h", 0.0066, 0.03, 0.3811], ["O", "32h", 0.1157, 0.2947, 0.2058]], "relaxed_in": "r²SCAN+U (U = 1.7 eV on Mn)", "before_relaxation": {"source": "a calculated one from the Materials Project", "space_group": "Fddd", "origin_choice": 2, "cell": {"a": 10.593, "b": 11.502, "c": 17.31}, "sites": [["K", "16e", 0.308, 0.125, 0.125], ["K", "16g", 0.125, 0.125, 0.5147], ["Na", "16g", 0.125, 0.125, 0.2833], ["Mn", "16f", 0.125, 0.3812, 0.125], ["O", "32h", 0.006, 0.0308, 0.3812], ["O", "32h", 0.1157, 0.2941, 0.2058]]}}, "values": {"formation_energy_eV_per_atom": -1.822, "energy_above_hull_meV_per_atom": 0, "band_gap_eV": 2.41, "gap_is_direct": false, "least_direct_gap_eV": 2.43, "density_g_per_cm3": 2.94, "volume_Å3_per_atom": 15.55, "magnetic_order": "antiferromagnetic", "kind_of_order_is_decided_in_this_method": false, "net_moment_μB_per_formula_unit": 0.0, "dimensions_of_bonding": 3, "is_polar": false, "nearest_neighbours_Å": {"Mn–O": 1.69, "Na–O": 2.33, "K–O": 2.62}, "neighbours": {"K1": "8 O (2 at 2.62 and 6 at 2.95 to 3.08 Å, the nearest two 84° apart)", "K2": "8 O at 2.80 to 3.01 Å", "Na": "6 O (4 at 2.33 and 2 at 2.66 Å)", "Mn": "4 O at 1.69 Å [MnO₄ tetrahedron]", "O1": "1 Mn at 1.69 Å, 1 Na at 2.33 Å and 4 K at 2.62 to 2.97 Å", "O2": "1 Mn at 1.69 Å, 2 Na at 2.33 and 2.66 Å and 4 K at 2.95 to 3.08 Å"}, "shortest_distances_of_other_pairs_Å": {"Na–Mn": 3.03, "K–Na": 3.27, "K–Mn": 3.33, "K–K": 3.73, "Na–Na": 3.99}, "lowest_mixture_of_other_formulas": [{"formula": "K3MnO4", "space_group": "Pnma", "share_of_atoms": 0.5, "formation_energy_eV_per_atom": -1.818, "structure_is_by_analogy": true}, {"formula": "KNa2MnO4", "space_group": "I-42m", "share_of_atoms": 0.5, "formation_energy_eV_per_atom": -1.797, "structure_is_by_analogy": true}], "energy_above_that_mixture_meV_per_atom": -14}, "notes_on_the_results": {"notes": ["The lowest orders that were compared lie within 1 meV per magnetic atom of each other, so in this method the crystal would order only below about 10 K, if at all, unless other pairs of spins couple more strongly.", "Through its 6 O, Na shares edges with 2 Na and 2 Mn, and corners with 2 Mn. Through its 4 O, Mn shares edges with 2 Na, and corners with 2 Na. That count leaves out K.", "The relaxed crystal is itself among the listed phases, one from the Materials Project, and the Materials Project or the COD lists a sample in its space group.", "The magnetic order is undecided, since the lowest states are too close to rank with confidence.", "The gap depends on the order: in r²SCAN+U and on the same k-points, another state, with a net moment of 2.0 μB per formula unit, has a gap that is 0.32 eV narrower.", "Occupations of the d shells' natural orbitals, out of 1 for each spin, with U = 1.7 eV on Mn: Mn, majority 0.99 × 2, 0.49, 0.48 × 2 and minority 0.39 × 3, 0.26 × 2.", "The electrons with a U may settle in several states, and this is the lowest that a search found in this cell.", "The band gap is indirect, from the zone-boundary point k = (0, 1, 0) to the zone-boundary point k = (1, 0, 0). The least direct gap lies at the zone-boundary point k = (0, 1, 0). Here k is in the reciprocal axes of the conventional cell."]}, "run_times": {"relaxation_and_ground_state": ["The learned potential PET-OMat, first guess at the structure, which DFT may not use (32 atoms): 10 s on 4 vCPUs (AMD EPYC).", "r²SCAN+U single point, 17 runs (spin-polarised): from 11 s (32 atoms, 3×3×3 k-mesh, light settings) to 72 s (64 atoms, 48 k-points) on 16 vCPUs, summing to 7.5 min.", "r²SCAN+U single point, 4 runs (32 atoms): from 21 s (3×3×3 k-mesh, light settings) to 69 s (16 k-points, spin-polarised, light settings) on 4 vCPUs, summing to 2.9 min.", "r²SCAN+U single point, 2 runs (32 atoms, 96 k-points, spin-polarised): 4 s each on one H100 GPU.", "r²SCAN+U search for the lowest filling of the orbitals (32 atoms, 9 k-points, spin-polarised, light settings): 30 s on 16 vCPUs (AMD EPYC).", "r²SCAN+U search for the lowest filling of the orbitals (32 atoms, 9 k-points, spin-polarised, light settings): 16 s on 4 vCPUs (AMD EPYC).", "r²SCAN+U relaxation (32 atoms, 3×3×3 k-mesh, spin-polarised, 6 steps): 68 s on 4 vCPUs (Intel Xeon Platinum 8488C).", "r²SCAN+U single point with band energies, 2 runs (32 atoms, 96 k-points, spin-polarised): 36 s (bands at 13 k-points) and 2.1 min (bands at 44 k-points) on 16 vCPUs.", "Together these used 3.2 vCPU-hours and 8 s of an H100."]}}